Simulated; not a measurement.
{"formula": "AgP3O9", "space_group": "C222_1", "property": "lattice thermal conductivity", "of": {"temperature_K": 300}, "method": {"name": "the phonons' Boltzmann equation with three-phonon, four-phonon and isotope scattering but none by spins, and wave-like tunnelling between branches, on forces from r²SCAN", "program": "The DFT code, and phono3py 4.13, with our own scripts for the force constants, the four-phonon rates and the isotopes' scattering", "known_error": "In our test of r²SCAN near 300 K on 44 crystals that are bonded in three dimensions, it lay typically 13% above single crystals' measured values and 50% above polycrystals', and one in ten was off by a factor of 2. None of those was a metal or a magnet, or held hydrogen. Our first tests had four-phonon rates from the quartic constants alone. With this record's method, on r²SCAN's or r²SCAN+rVV10's forces from the DFT code, 68 crystals' conductivities near 300 K lay a median of 12% above their measured values, and missed them by a factor of 1.3 on average. Most of those have no molecular ion."}, "notes": ["The crystal is taken as perfectly ordered, and any mixing of its elements on one kind of site, as in a solid solution, would usually lower the conductivity, and greatly if their masses differ widely.", "The conductivity is a mean over directions, for the perfect lattice as it is at 0 K, whether or not that survives to this temperature.", "The force constants were fitted to the forces in 36 randomly displaced supercells, with Born charges found by perturbation theory with PBEsol+U, on the crystal as relaxed in that, with a U of 5 eV on Ag.", "The strongest bonds set the cubic forces' share, which says little of a loosely held atom.", "The carriers' medians are weighted by the heat that each mode carries, and that of the free path needn't be the product of the other two. These medians follow whichever modes still carry the heat, so more scattering can raise them.", "Branches are counted from the lowest at each wavevector.", "The phonons' mesh has 250 wavevectors, and a listed mode's share of the heat is that of all its equivalent wavevectors together. The modes nearest Γ also stand for the longer waves that the mesh misses, so their shares, and those of the lowest frequencies, depend on the mesh. The four-phonon rates are sampled at random, so the lifetime and share of a mode that is scattered mostly that way can be far off.", "Tunnelling between branches is in the conductivity, and is left out of the shares of the heat and of the medians.", "An element's sites are numbered in the order in which the structure lists them.", "The heat capacity and the diffusivity too are the vibrations' alone.", "Wavevectors q are in the reciprocal axes of the conventional cell.", "The remaining notes are on the crystal's structure and ground state.", "r²SCAN can choose the wrong magnetic order, or give one to a crystal that really has none."], "caution": "Some of these results are doubtful; see the notes after them.", "structure": {"cell": {"a": 9.382, "b": 9.817, "c": 6.907}, "sites": [["Ag", "4a", 0.2106, 0, 0], ["P", "4a", 0.7165, 0, 0], ["P", "8c", 0.0067, 0.2907, 0.4634], ["O", "4b", 0, 0.3503, 0.25], ["O", "8c", 0.0323, 0.1447, 0.0232], ["O", "8c", 0.1094, 0.3822, 0.9345], ["O", "8c", 0.1527, 0.325, 0.5403], ["O", "8c", 0.2023, 0.034, 0.6802]], "relaxed_in": "r²SCAN", "starting_structure": "a calculated one from the Alexandria database"}, "values": {"conductivity_W_per_m_K": 1.7, "conductivity_by_axis_W_per_m_K": {"a": 1.5, "b": 1.9, "c": 1.7}, "isotopically_pure_conductivity_W_per_m_K": 1.7, "conductivity_in_100_nm_grains_W_per_m_K": 1.5, "conductivity_by_axis_within_one_100_nm_grain_W_per_m_K": {"a": 1.3, "b": 1.5, "c": 1.6}, "frequency_below_which_heat_is_carried_in_100_nm_grains_cm-1": {"50%": 76, "90%": 334}, "percent_of_heat_by_the_lowest_three_branches_in_100_nm_grains": 49, "lattice_thermal_diffusivity_mm2_per_s": 0.77, "isochoric_heat_capacity_MJ_per_m3_K": 2.19, "heat_carriers": {"median_free_path_nm": null, "median_speed_km_per_s": 2.3, "median_lifetime_ps": null, "percent_of_heat_capacity_that_carries_half_the_heat": null}, "frequency_below_which_heat_is_carried_cm-1": {"50%": 58, "90%": 276}, "percent_of_heat_by_frequency_cm-1": {"0 to 100": 65, "100 to 200": 17, "200 to 300": 9, "300 to 400": 1, "400 to 500": 2, "500 to 600": 0, "600 to 700": 0, "700 to 800": 3, "over 800": 3}, "percent_of_heat_by_branch": {"1": 19, "2": 26, "3": 12, "4": 3, "5": 2, "6": 2, "7 to 78": 36}, "modes_that_carry_the_most_heat": [{"branch": 2, "at": "q = (1/5, 1/5, 0)", "equivalent_wavevectors": 4, "frequency_cm-1": 25, "speed_km_per_s": 2.5, "lifetime_ps": null, "percent_of_heat": null}, {"branch": 1, "at": "q = (0, 1/5, 0)", "equivalent_wavevectors": 2, "frequency_cm-1": 16, "speed_km_per_s": 2.4, "lifetime_ps": null, "percent_of_heat": null}, {"branch": 3, "at": "q = (0, 1/5, 0)", "equivalent_wavevectors": 2, "frequency_cm-1": 38, "speed_km_per_s": 5.3, "lifetime_ps": null, "percent_of_heat": null}, {"branch": 2, "at": "q = (0, 0, 1/5)", "equivalent_wavevectors": 2, "frequency_cm-1": 23, "speed_km_per_s": 2.4, "lifetime_ps": null, "percent_of_heat": null}, {"branch": 2, "at": "q = (0, 1/5, 1/5)", "equivalent_wavevectors": 4, "frequency_cm-1": 39, "speed_km_per_s": 3.6, "lifetime_ps": null, "percent_of_heat": null}, {"branch": 2, "at": "q = (1/5, 0, 1/5)", "equivalent_wavevectors": 4, "frequency_cm-1": 37, "speed_km_per_s": 3.6, "lifetime_ps": null, "percent_of_heat": null}, {"branch": 2, "at": "q = (1/5, 0, 0)", "equivalent_wavevectors": 2, "frequency_cm-1": 27, "speed_km_per_s": 3.8, "lifetime_ps": null, "percent_of_heat": null}, {"branch": 2, "at": "q = (0, 1/5, 0)", "equivalent_wavevectors": 2, "frequency_cm-1": 26, "speed_km_per_s": 3.8, "lifetime_ps": null, "percent_of_heat": null}], "heat_capacity_weighted_anharmonic_linewidth_percent_of_frequency": 3.4, "cubic_forces_at_classical_thermal_displacements_percent_of_harmonic": 15, "four_phonon_percent_of_heat_carrying_phonons_scattering": 23, "tunnelling_percent_of_conductivity": 24}, "ground_state": {"method": "r²SCAN", "program": "dft", "energy_above_hull_meV_per_atom": 70, "magnetic_order": "antiferromagnetic"}, "notes_on_the_results": {"notes": ["The isotopes' scattering is by Tamura's formula, with each atom's density of modes from our own sum over 12,820 wavevectors, in place of phono3py's widths.", "The four-phonon rates are our own sum of the golden rule. Beside the quartic constants, their amplitude has the cubic ones in second order, which cancel much of the quartic term where stiff bonds swing.", "Resonances, which the three-phonon rates already count, are subtracted from the four-phonon ones, and a rate that then falls below zero is set to zero.", "The forces are those of the antiferromagnetic state that was calculated, at 0 K. Its spins then have less symmetry than the crystal, so the fit averages the force constants over their domains, and misses the harmonic forces by 1.7%. Heat that the spins carry is left out, and so is their scattering of phonons. That scattering would lower the lattice's part, above all where the spins are disordered. In our test at 300 K, MnF₂, MnO and MnTe, and NiO and Fe₂O₃ with a U, came out at 0.7 to 1.4 times their measured conductivities, but Cr₂O₃ at 3.4 times.", "The value along b is rough, since in the relaxation-time approximation it changes by 21% between a coarser mesh of phonons and this one.", "In a piezoelectric crystal single modes' lifetimes are sensitive to the dynamical quadrupoles, which are left out. So the listed modes have no lifetimes or shares of the heat, and only the speed is given for the carriers.", "The conductivity would be 31% higher without four-phonon scattering, and 1% lower in the relaxation-time approximation.", "Our own correction for the longest sound waves, which phono3py's mesh samples poorly, gives 11% of the conductivity.", "The grains' walls are taken to scatter every phonon. The conductivity in grains includes 0.41 W/(m K) of tunnelling, which was calculated again with the walls' scattering added to the modes' widths. The values by axis within one grain include tunnelling.", "Tunnelling isn't calculated again for the mean values without four-phonon scattering and with one isotope of each element, but is held at 0.41 W/(m K).", "By the fitted force constants, the lowest optical mode at Γ is 64 cm⁻¹, with 61% of its kinetic energy on O (32% on O3 and 18% on O2), 20% on P (13% on P2) and 19% on Ag; and the lowest mode of the waves that double the cell, at q = (1/2, 1/2, 0), is 38 cm⁻¹, with 53% of its kinetic energy on O (17% on O4 and 15% on O5), 31% on Ag and 16% on P. Under 40 cm⁻¹ the fit can be off by tens of cm⁻¹, and can hide a weak instability. A mode can be low because its atoms are heavy, so these shares needn't show which atom is held most loosely.", "The fitted force constants give no imaginary phonon.", "Its harmonic spectrum, by frozen waves, leaves it unsettled whether any mode is imaginary.", "The remaining notes are on the crystal's structure and ground state.", "Without a U, the gap in r²SCAN of a compound with moments on an open d shell can be several times too narrow."]}, "run_times": {"this_property": ["Drawing of randomly displaced supercells: 7 s on 4 vCPUs (AMD EPYC).", "r²SCAN single point, 40 runs (spin-polarised): from 25 s (156 atoms, 4 k-points) to 6.8 min (156 atoms, 18 k-points) on 16 vCPUs, summing to 76 min.", "PBEsol+U single point, 7 runs (52 atoms, spin-polarised): from 13 s (16 k-points) to 28 s (4×4×4 k-mesh) on 16 vCPUs, summing to 2.3 min.", "PBEsol+U search for the lowest filling of the orbitals (52 atoms, 6 k-points, spin-polarised, light settings): 1.7 min on 4 vCPUs (Intel Xeon).", "PBEsol+U relaxation (52 atoms, 3×3×3 k-mesh, spin-polarised, 10 steps): 83 s on 16 vCPUs (Intel Xeon).", "PBEsol+U single point with band energies, 3 runs (52 atoms, 4×4×4 k-mesh, spin-polarised): from 85 s (bands at 15 k-points) to 5.2 min (bands at 64 k-points) on 16 vCPUs (Intel Xeon), summing to 9.4 min.", "PBEsol+U DFPT permittivity and Born charges with their ground state (52 atoms, 4×4×4 k-mesh, further k-points of its own for the field's response, spin-polarised): 11 min on 16 vCPUs (Intel Xeon).", "phono3py and our own script, phonon Boltzmann transport with three-phonon scattering and randomly sampled four-phonon processes, after a fit of force constants to given forces (26 atoms, 250 three-phonon q-points): 18 min on 16 vCPUs (AMD EPYC).", "Together these used 32 vCPU-hours."]}}